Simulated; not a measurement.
{"property": "XPS core-level shifts at a defect", "host": "diamond", "formula": "C", "space_group": "Fd-3m", "defect": "N on a site of C next to N on a site of C", "symbol": "N_C–N_C(0)", "charge": 0, "series": ["Core-level shifts of N in diamond", "Core-level shifts of the host's atoms around a guest on a site of C next to N on a site of C in diamond"], "method": "Every value is calculated by DFT, and not measured, in the plane-wave PAW program VASP 6.6.1. The cell has 216 sites, on a lattice from r²SCAN in our DFT code, with one mean-value k-point, a cutoff of 410 eV and the PAW files C and N. The start is the lowest state of this charge in an earlier search of many sites, shapes and spins, in r²SCAN and HSE06. Its relaxation is in the meta-GGA r²SCAN, as a closed shell. That state's bonds, charges and core levels are used to choose at most three atoms, within 5.5 Å of the defect. On that structure, r²SCAN, the screened hybrid HSE06 and the GGA PBEsol give each one's binding energy as the difference of two total energies (ΔSCF), without and with a whole core hole. Its electron leaves the cell, the valence electrons relax, and the atoms and the other core electrons are held. The hole has no spin, and there is no spin–orbit coupling. Such an energy holds a constant of the PAW file, so only its shift is given, from a reference in the same supercell. Our own code aligns each cell with the perfect one by its far atoms' core levels, and takes out the potential of a charged defect's images, as Kumagai and Oba's point charges (Phys. Rev. B 89, 195205) in the crystal's calculated static permittivity. The warm-ups start from neutral atoms' density, which in a charged cell draws a harmless warning from VASP's mixer (BRMIX).", "definitions": "A positive shift is to a higher binding energy. It's that between two peaks of one sample, with one Fermi level, in the limit of few defects. A defect that moves the Fermi level also moves all the peaks together, which isn't counted. A charged defect's own potential is counted, with no screening by free carriers or by a nearby defect of the other sign. The initial-state part is from the Kohn–Sham core level in the ground state, and the screening part is the rest, which is negative where the electrons screen the hole better than at the reference. The final state is the one that an SCF with a closed shell reached, and there are no satellites, widths or intensities. Few atoms lie beside a dilute defect, so a shift doesn't show that its peak could be seen. A small v is a vacancy.", "lab_check": "This method missed its lab check, whose mark was a mean miss of 25%. On 36 shifts of a host's atom with one or two known bonds changed, r²SCAN's mean miss was 0.63 eV, or 56% of the measured shifts' mean size (59% in HSE06 and 52% in PBEsol). Of the 34 that were measured at 0.3 eV or more, it gave 33 the right sign and 1 almost no shift, but it gave the smaller shift of Si–H in silicon the wrong sign. All are lines of O, C, Si, Ge or As, so no metal's line was checked, and none was measured at a lone defect in a bulk crystal. They are of the same bond at a surface, at an interface or in a film, where its strain, screening and charge differ. Our shift was too large in 13 of the 14 where our defect was charged (mostly O–H), and too small in 15 of the 22 where it was neutral. On 6 shifts between two forms of a guest, mostly in heavily doped or implanted samples, r²SCAN's mean miss was 2.55 eV (89%), with every sign right. Most of that miss is from two shifts in SiO₂ between forms of opposite charge, which it made about 2.5 times too large.", "known_error": "In our tests in r²SCAN, a cell about twice as large moved 35 shifts at 16 charged defects by a mean 0.02 eV (1.5% of their mean size) and at most 0.08, and 12 shifts at 6 neutral ones by a mean 0.04 eV (6%) and at most 0.15, at a deep defect in silicon. A cutoff of 600 eV with harder PAW files for the light elements moved 20 shifts by a mean 0.01 eV (0.7%). Like atoms' core levels in the perfect cells differ by up to 0.04 eV, and mostly by under 0.01, so a shift of under 0.1 eV means little. Searching 61 defects again, with three times the random moves, found a lower state at 7 of their 183 stable charges (4%).", "notes": ["With one k-point, atoms that should be alike beside a deep defect in silicon can differ in their places and shifts, and the most shifted of them is the one given. This host has shown the same error."], "lines": [{"line": "N 1s", "atom": "N1", "which": "the defect's own N", "neighbours_in_r²SCAN": "3 C at 1.44 to 1.45 Å", "against": "the line of N_C(+1) in the same crystal", "shift_eV": {"r²SCAN": -4.21, "HSE06": -4.41, "PBEsol": -4.17}, "agreement_between_methods": "The three methods agree on the sign. They span 0.24 eV, or 6% of their mean size.", "parts_in_r²SCAN_eV": {"initial_state": -4.92, "screening": 0.71}, "alignment_and_images_included_in_r²SCAN_eV": -0.64, "reference_sites_in_r²SCAN": [{"neighbours": "4 C at 1.56 Å"}]}, {"line": "C 1s", "atom": "C8", "which": "the C whose bonds the defect changes most, or one of several such, which is on or near a site of its own, 1.4 Å from the nearest part of the defect", "neighbours_in_r²SCAN": "1 N at 1.45 Å and 3 C at 1.52 to 1.55 Å", "against": "the line of C in the perfect crystal", "shift_eV": {"r²SCAN": 0.74, "HSE06": 0.74, "PBEsol": 0.71}, "agreement_between_methods": "The three methods agree on the sign. They span 0.03 eV, or 4% of their mean size.", "parts_in_r²SCAN_eV": {"initial_state": 0.67, "screening": 0.07}, "alignment_and_images_included_in_r²SCAN_eV": -0.01, "reference_sites_in_r²SCAN": [{"neighbours": "4 C at 1.54 Å"}]}, {"line": "C 1s", "atom": "C9", "which": "of the C at and around the defect, the one with the largest negative initial-state shift, which is on or near a site of its own, 2.3 Å from the nearest part of the defect", "neighbours_in_r²SCAN": "4 C at 1.52 to 1.55 Å", "against": "the line of C in the perfect crystal", "shift_eV": {"r²SCAN": -0.21, "HSE06": -0.22, "PBEsol": -0.21}, "agreement_between_methods": "The three methods agree on the sign. They span 0.01 eV, or 5% of their mean size.", "parts_in_r²SCAN_eV": {"initial_state": -0.21, "screening": 0.0}, "alignment_and_images_included_in_r²SCAN_eV": -0.01, "reference_sites_in_r²SCAN": [{"neighbours": "4 C at 1.54 Å"}]}], "structure_in_r²SCAN": {"shape": "One N lies 0.33 Å from a 4-fold site of C, with 3 C at 1.44 to 1.45 Å. One N lies 0.33 Å from a 4-fold site of C, with 3 C at 1.44 to 1.45 Å. Those two atoms are 2.19 Å apart.", "largest_force_eV_per_Å": 0.01, "triplet_above_the_closed_shell_at_this_structure_and_k_point_eV": 3.74, "nearest_and_most_shifted_atoms": {"columns": "atom, x, y and z (Å from the defect's middle), and initial-state shift (eV; C 1s and N 1s) from its own site in the perfect crystal, or for one of the defect's own atoms from its reference", "rows": ["N1 -0.632 0.633 -0.634 -4.92", "N2 0.633 -0.633 0.635 -4.92", "C3 -0.380 -1.362 1.362 +0.66", "C4 0.380 1.362 -1.362 +0.66", "C5 -1.362 -0.380 -1.362 +0.67", "C6 1.362 0.380 1.362 +0.67", "C7 -1.361 1.362 0.380 +0.67", "C8 1.362 -1.362 -0.380 +0.67", "C9 -0.456 2.262 -2.261 -0.21", "C10 -2.261 0.456 -2.261 -0.21", "C11 0.456 -2.262 2.262 -0.21", "C12 2.262 -0.456 2.262 -0.21", "C13 -2.261 2.261 -0.456 -0.20", "C14 2.261 -2.261 0.456 -0.20", "C15 -1.306 -0.444 2.207 +0.11", "C16 1.307 0.444 -2.207 +0.11"]}, "references": {"N_C(+1)": "One N lies on a 4-fold site of C, with 4 C at 1.56 Å."}, "primitive_cell_Å": ["0.0000 1.7799 -1.7799", "-1.7799 -1.7799 0.0000", "0.0000 1.7799 1.7799"], "supercell_matrix": [[-3, 0, 3], [-3, 0, -3], [-3, -6, -3]], "nearest_image_Å": 10.7}, "run_times": ["r²SCAN relaxation in VASP, with core levels and a triplet's single point, 2 runs (216 atoms): 191 to 276 s each on 16 vCPUs (AMD EPYC).", "r²SCAN relaxation of the perfect cell in VASP, with core levels and Bader charges (216 atoms): 156 s on 16 vCPUs (AMD EPYC).", "r²SCAN single point in VASP, and its Bader charges in critic2 (216 atoms): 141 s on 16 vCPUs (AMD EPYC).", "r²SCAN single points without a core hole and with each, in VASP, from a semilocal warm-up, 3 runs (216 atoms): 201 to 437 s each on 16 vCPUs (AMD EPYC).", "HSE06 single point without a core hole, in VASP, from a semilocal warm-up, 3 runs (216 atoms): 318 to 394 s each on 16 vCPUs (AMD EPYC).", "HSE06 single point with a core hole, in VASP, from a semilocal warm-up, 5 runs (216 atoms): 256 to 429 s each on 16 vCPUs (AMD EPYC, Intel Xeon).", "PBEsol single points without a core hole and with each, in VASP, from a semilocal warm-up, 3 runs (216 atoms): 156 to 230 s each on 16 vCPUs (AMD EPYC).", "PBEsol single point without a core hole, in VASP, from a semilocal warm-up (216 atoms): 80 s on 16 vCPUs (AMD EPYC)."]}